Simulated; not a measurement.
{"formula": "KSn2(PO4)3", "space_group": "R-3c", "property": "lattice thermal conductivity", "of": {"temperature_K": 300}, "method": {"name": "harmonic phonons by finite displacements in r²SCAN", "program": "Our DFT code for the forces and phonopy 4.13 for the interpolation, with our own scripts for the force constants and sums", "known_error": "In our tests of r²SCAN, 11 of 136 crystals with a measured structure had an imaginary mode, and in 7 crystals whose lowest mode was at 20i to 73i cm⁻¹, VASP's lay within 9 cm⁻¹ of it."}, "notes": ["The values leave out spin–orbit coupling.", "The remaining notes are on the crystal's structure and ground state.", "The gap in r²SCAN is typically 20 to 30% too narrow, by our tests."], "caution": "Some of these results are doubtful; see the notes after them.", "values": {"conductivity_W_per_m_K": null}, "structure": {"cell": {"a": 8.552, "c": 23.658}, "sites": [["K", "6b", 0, 0, 0], ["Sn", "12c", 0, 0, 0.1513], ["P", "18e", 0.2883, 0, 0.25], ["O", "36f", 0.0252, 0.1944, 0.9035], ["O", "36f", 0.0556, 0.2188, 0.1984]], "relaxed_in": "r²SCAN", "starting_structure": "a calculated one from the Materials Cloud three-dimensional crystals database, as copied in the data set Massive Atomic Diversity"}, "ground_state": {"method": "r²SCAN", "program": "our DFT code", "energy_above_hull_meV_per_atom": 8, "magnetic_order": "none"}, "notes_on_the_results": {"notes": ["No conductivity was calculated, since the Boltzmann equation needs every phonon to be real.", "There are imaginary modes at 4 of the 4 wavevectors that were calculated. The lowest calculated mode is 82i cm⁻¹ at Γ. It has 96% of its kinetic energy on O, and moves the atoms mostly perpendicular to c. O moves furthest. So the crystal would distort at 0 K, unless zero-point motion prevents it. Heat can make such a structure stable, which harmonic phonons can't show.", "The remaining notes are on the crystal's structure and ground state.", "The crystal lies 8 meV per atom above another structure of this formula, a measured one (COD 2230978) in space group R-3."]}, "run_times": {"this_property": ["Our DFT code, r²SCAN single point (36 atoms, 32 k-points): 20 s on 4 vCPUs (AMD EPYC).", "Our DFT code, r²SCAN single point, 85 runs: from 10 s (36 atoms, 32 k-points) to 34 s (72 atoms, 16 k-points) on 16 vCPUs (AMD EPYC), summing to 32 min.", "Our DFT code, r²SCAN DFPT permittivity and Born charges with their ground state (36 atoms, 25 k-points, further k-points of its own for the field's response): 23 s on 16 vCPUs (AMD EPYC).", "phonopy, phonon spectrum and thermal properties from given force constants (36 atoms): 11 s on 4 vCPUs (AMD EPYC).", "phonopy, phonon density of states from given force constants (36 atoms): 5 s on 4 vCPUs (AMD EPYC).", "Together these used 8.8 vCPU-hours."]}}